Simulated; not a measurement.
{"formula": "TlCuSn2S4", "space_group": "Cmcm", "property": "orbital make-up of the electronic states", "method": {"name": "r²SCAN, with Löwdin's projections of the states", "program": "our DFT code", "known_error": "In our tests on 61 crystals, our DFT code and VASP agreed within 0.05 eV on a centre and 1 point on a share nine times in ten, but another choice of orbitals often changes a share by 10 to 60% of itself, and typically moves a centre by 0.1 eV, or by 0.3 for an early metal's d and 0.7 for a metal's p."}, "notes": ["Our DFT code projects the states on free atoms' orbitals, made orthogonal by Löwdin's method, and our own script averages over energy, so counts and shares are approximate.", "A shell's centre is the mean energy of the middle 80% of its filled states, over all its element's atoms, and its marks are the means around their 10% and 90% points. Its count includes its share of the bonds, so a formally empty shell has one too.", "Energies are from the Fermi level, and states are counted down to −12 eV, or −17 for Tl 6s, Tl 6p, Sn 5s, Sn 5p and S 3p. A shell may have gaps between its marks, so its centre is a mean and needn't be a level. Weight in a distant band can pull a mark far out, and the centre too.", "Densities of states are of both spins, and are converged to about 5%, except beside narrow peaks and in dips. Those at the Fermi level are averaged over about 0.1 eV, so beside a steep edge they take in its tail.", "The rest of the states lies in shells that aren't named, such as most elements' outer s, or in no orbital, as between the atoms. Most metals' empty p shells aren't projected on, so their neighbours' counts and shares take in part of that weight.", "These states are calculated without spin–orbit coupling, which would split Sn 5p and Tl 6p.", "The remaining notes are on the crystal's structure and ground state.", "r²SCAN puts Cu's and Ag's filled d levels too high, so such a compound's gap is typically 0.6 to 1.1 eV too narrow, and can close."], "values": {"filled_shells": {"Tl 6s": {"electrons_per_atom": 1.9, "centre_eV": -4.97, "lower_mark_eV": -6.6, "upper_mark_eV": -2.1}, "Tl 6p": {"electrons_per_atom": 0.9, "centre_eV": null, "lower_mark_eV": null, "upper_mark_eV": -1.2}, "Cu 3d": {"electrons_per_atom": 9.7, "centre_eV": -2.28, "lower_mark_eV": -4.1, "upper_mark_eV": -1.0}, "Sn 5s": {"electrons_per_atom": 1.6, "centre_eV": -6.52, "lower_mark_eV": -11.5, "upper_mark_eV": -1.0}, "Sn 5p": {"electrons_per_atom": 1.8, "centre_eV": null, "lower_mark_eV": null, "upper_mark_eV": -1.8}, "S 3p": {"electrons_per_atom": 4.7, "centre_eV": -3.51, "lower_mark_eV": -6.6, "upper_mark_eV": -1.1}}, "states_at_the_fermi_level_per_eV_per_atom": 0.072, "mean_states_per_eV_per_atom_in_ranges_from_the_fermi_level": {"−1.5 to 0 eV": 0.52, "−0.3 to 0 eV": 0.098, "0 to 0.3 eV": 0.19, "0 to 1.5 eV": 0.17}, "shares_at_the_fermi_level_percent": {"S 3p": 49, "Sn 5s": 26, "Sn 5p": 9, "Cu 3d": 7, "Tl 6p": 3, "the rest": 6}, "states_at_the_fermi_level_per_eV_per_atom_of_its_element": {"Tl 6s": 0.002, "Tl 6p": 0.015, "Cu 3d": 0.043, "Sn 5s": 0.074, "Sn 5p": 0.025, "S 3p": 0.071}}, "structure": {"cell": {"a": 3.966, "b": 13.073, "c": 14.103}, "sites": [["Tl", "4c", 0, 0.0995, 0.25], ["Cu", "4c", 0, 0.8243, 0.25], ["Sn", "8f", 0, 0.3679, 0.0574], ["S", "4a", 0, 0, 0], ["S", "4c", 0, 0.4112, 0.25], ["S", "8f", 0, 0.2611, 0.6055]], "relaxed_in": "r²SCAN", "starting_structure": "a calculated one from the Alexandria database"}, "ground_state": {"method": "r²SCAN", "program": "our DFT code", "energy_above_hull_meV_per_atom": 59, "magnetic_order": "none"}, "notes_on_the_results": {"notes": ["Part of Tl 6p lies far down, among the s bands, which pull its lower mark down to −13.8 eV, and can pull its centre too, which comes out at −5.06 eV, so neither is given as a value.", "Part of Sn 5p lies far down, among the s bands, which pull its lower mark down to −13.7 eV, and can pull its centre too, which comes out at −5.93 eV, so neither is given as a value.", "Within 1.5 eV of the Fermi level the density of states, per eV and atom and averaged over about 0.1 eV, is highest (0.79) at −1.45 eV. Unaveraged, it is under 0.002, as in a gap or a very light band, from about +1.14 to +1.44 eV."]}, "run_times": {"this_property": ["Our DFT code, r²SCAN single point with density of states (16 atoms, 243 k-points, 1,445-point k-mesh for the density of states): 32 s on 16 vCPUs (AMD EPYC)."]}}